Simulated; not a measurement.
{"formula": "CuMnIrS4", "space_group": "Imma", "property": "magnetic ground state among collinear orders", "method": {"name": "r²SCAN", "program": "dft", "known_error": "On metals of V to Ni other than oxides and halides in our tests, it told rightly whether a magnet has a net moment or is an antiferromagnet in 82 of 96, made strong magnets' net moments 14% too large on average, and gave moments to 13 of 22 that have no magnetic order. Its competing phases and elements may have used any of our builds. Put on one zero, their energies agreed within 0.13 meV per atom in nine of ten, but about one magnetic run in fifty ended in another state."}, "notes": ["The moments are spins alone, and a site's is that within a sphere whose radius is about 0.4 of its atom's shortest bond.", "A label such as S1 counts that element's sites, in the structure's order.", "The values with spin–orbit coupling rest on a further run, with no atom moved and the spins started along c. All the others leave it out.", "The polarisation is averaged over about 0.1 eV.", "Moments that are too large can reverse the polarisation's sign, as they do in iron.", "In our tests r²SCAN made most magnetic metals' net moments too large, a few by over half. A weak moment can be several times too large, and even a large one may not be real.", "Without a U, r²SCAN can turn an insulating sulfide or selenide with moments into a metal, as r²SCAN did GaV₄S₈ in our tests, though most such metals had no gap in HSE06 either."], "caution": "Some of these results are doubtful; see the notes after them.", "values": {"magnetic_order": "ferromagnetic", "kind_of_order_is_decided_in_this_method": true, "net_moment_μB_per_formula_unit": 3.03, "magnetisation_T": 0.3, "site_moments_μB": {"Cu": -0.1, "Mn": 3.26, "Ir": -0.06, "S1": -0.07, "S2": -0.05}, "spin_polarisation_at_fermi_level_percent": 77, "with_spin_orbit": {"sizes_of_spin_moments_μB": {"Mn": 3.27}, "net_spin_moment_μB_per_formula_unit": 3.06}, "without_it_on_the_same_k_points": {"sizes_of_spin_moments_μB": {"Mn": 3.26}, "net_spin_moment_μB_per_formula_unit": 3.04}, "list_of_orders": [{"order": "parallel spins", "energy_meV_per_magnetic_atom": 0}, {"order": "spins opposed in none of the Mn–Mn pairs at 3.43 Å, all at 6.03 Å and none at 7.08 Å", "energy_meV_per_magnetic_atom": 6.7}, {"order": "spins opposed in half of the Mn–Mn pairs at 3.43 Å, half at 6.03 Å and all at 7.08 Å", "energy_meV_per_magnetic_atom": 7.9}, {"order": "spins opposed in none of the Mn–Mn pairs at 3.43 Å, half at 6.03 Å and all at 7.08 Å", "energy_meV_per_magnetic_atom": 9.0}, {"order": "spins opposed in all of the Mn–Mn pairs at 3.43 Å, all at 6.03 Å and none at 7.08 Å", "energy_meV_per_magnetic_atom": 16.8}]}, "structure": {"cell": {"a": 6.867, "b": 7.08, "c": 9.767}, "sites": [["Cu", "4e", 0, 0.25, 0.628], ["Mn", "4c", 0.25, 0.25, 0.25], ["Ir", "4a", 0, 0, 0], ["S", "8h", 0, 0.0171, 0.243], ["S", "8i", 0.2298, 0.25, 0.0068]], "relaxed_in": "r²SCAN", "starting_structure": "a calculated one from the Alexandria database"}, "ground_state": {"method": "r²SCAN", "program": "dft", "energy_above_hull_meV_per_atom": 0}, "notes_on_the_results": {"notes": ["By their coarse meshes of k-points, the list's energies can be several meV off.", "This is the lowest state found from eight collinear starts. The list's distances and energies, per Mn, are from rougher runs with fewer k-points, on the structure relaxed from parallel spins. With the two compared states relaxed and with the full k-points, the best other state lies 4.7 meV per Mn higher. The list leaves out further states, from +10.4 up.", "It isn't a half-metal: the minority spin has a gap of 0.33 eV, but the Fermi level lies 0.14 eV below it."]}}